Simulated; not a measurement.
{"formula": "Ca3LaIr", "space_group": "C2/m", "property": "electric field gradients and quadrupole couplings", "method": {"name": "r²SCAN", "program": "our DFT code", "known_error": "In our tests on 74 crystals, 83 quadrupole couplings of various elements lay typically 10% from the measured ones, and within 25% four times in five, though small ones can be far off."}, "notes": ["The gradients are for atoms at rest. Vzz is the tensor's principal value of largest size. A coupling is the size of eQVzz/h, for the isotope's tabulated quadrupole moment Q (Stone, IAEA, INDC(NDS)-0833, 2021). A site's number counts its element's sites in the structure's order. The gradients are calculated with harder PAW data than usual, which can change the gradients at elements other than Ir by about a tenth.", "Spin–orbit coupling is left out, which can move the gradients at and beside Ir. In our tests it moved some heavy elements' by next to nothing, and Bi's in Bi₂Se₃ by over half.", "The gradient at Ir is less sure than the known error says. In our repeats of gradients over 0.3 × 10²¹ V/m² that passed our other checks, our DFT code's and VASP's sizes differed by over a quarter at 17 of 48 sites of Ni and 12 of 44 of Ir, against 4% of all others."], "caution": "Some of these results are doubtful; see the notes after them.", "structure": {"cell": {"a": 12.238, "b": 9.223, "c": 8.502, "beta": 133.49}, "sites": [["Ca", "4i", 0.0494, 0, 0.3587], ["Ca", "8j", 0.2458, 0.196, 0.1898], ["La", "4i", 0.452, 0, 0.7549], ["Ir", "4i", 0.2696, 0, 0.8827]], "relaxed_in": "r²SCAN", "starting_structure": "a calculated one from the Alexandria database"}, "values": {"sites": {"Ca1": {"Vzz_1e21_V_per_m2": -1.8, "asymmetry": 0.37, "isotope": "43Ca", "quadrupole_coupling_size_MHz": 1.78, "highest_NQR_line_MHz": 0.376}, "Ca2": {"Vzz_1e21_V_per_m2": -2.23, "asymmetry": 0.67, "isotope": "43Ca", "quadrupole_coupling_size_MHz": 2.2, "highest_NQR_line_MHz": 0.449}, "La": {"Vzz_1e21_V_per_m2": 12.2, "asymmetry": 0.52, "isotope": "139La", "quadrupole_coupling_size_MHz": 60.5, "highest_NQR_line_MHz": 12.6}}}, "ground_state": {"method": "r²SCAN", "program": "our DFT code", "energy_above_hull_meV_per_atom": 14, "magnetic_order": "none"}, "notes_on_the_results": {"notes": ["By Löwdin's projections, Ir's d orbitals hold 8.22 electrons, and dxy + dx²−y² − (dxz + dyz)/2 − dz² is +0.16, with z along the axis of Vzz. These counts move charge from anions to cations, so they compare only between sites with like neighbours, and to about 0.03 electron. A positive imbalance makes Vzz more positive, but uneven p orbitals, which aren't counted, often outweigh it.", "At Ca1, Ca2 and La, a coarser mesh of k-points may change the gradient by up to a quarter, or by 0.04 × 10²¹ V/m² where it is small."]}, "run_times": {"this_property": ["Our DFT code, r²SCAN single point with electric field gradients, 2 runs (10 atoms, 800 eV cutoff): 90 s (576 k-points) and 3.0 min (1,210 k-points) on 16 vCPUs (AMD EPYC).", "Our DFT code, r²SCAN single point (10 atoms, 256 k-points): 20 s on 16 vCPUs (AMD EPYC).", "Together these used 77 vCPU-minutes."]}}